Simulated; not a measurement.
{"formula": "MgNi(OH)2Cl2", "space_group": "P3m1", "property": "refractive index and optical absorption", "method": {"name": "r²SCAN+U+rVV10 by independent particles, moved to HSE06's gap, without excitons, local fields, phonons or spin–orbit coupling", "program": "dft", "known_error": "We have no test on magnets, and in our tests on 54 other crystals with direct gaps over 1.2 eV, it missed the refractive index measured below the gap by 3% on average."}, "notes": ["In a magnet one shift for all transitions is crude, and those within an ion's own shell, which colour many such crystals, are missing. Local fields would lower the index and the absorption most for light polarised perpendicular to its layers. In our tests on four layered semiconductors, that index less the one within the layers was 0.2 to 0.6 too high, so a large birefringence may be half the real one, and a small one many times too small or of the wrong sign.", "The onsets share the error of HSE06's gap. In our tests on 44 magnetic insulators of 3d metals, HSE06 missed the measured gap, mostly an edge of absorption, by 0.7 eV on average, and was usually too wide.", "Coordinates of k are in the reciprocal axes of the conventional cell.", "The remaining notes are on the crystal's structure and ground state.", "In our tests on oxides of divalent Mn or Ni, the gap in r²SCAN with a U was mostly too narrow, by up to 1.8 eV.", "r²SCAN+U+rVV10 can choose the wrong magnetic order, or give one to a crystal that really has none."], "caution": "The crystal's structure or ground state is in some doubt; see the notes after the results.", "structure": {"cell": {"a": 3.317, "c": 10.347}, "sites": [["Mg", "1a", 0, 0, 0], ["Ni", "1b", "1/3", "2/3", 0.4943], ["O", "1c", "2/3", "1/3", 0.0786], ["O", "1c", "2/3", "1/3", 0.5751], ["H", "1c", "2/3", "1/3", 0.1721], ["H", "1c", "2/3", "1/3", 0.6687], ["Cl", "1a", 0, 0, 0.3495], ["Cl", "1b", "1/3", "2/3", 0.843]], "relaxed_in": "r²SCAN+U+rVV10 (U = 2.4 eV on Ni)", "starting_structure": "a calculated one from the Open Quantum Materials Database"}, "values": {"refractive_index_at_long_wavelengths": 1.77, "electronic_permittivity": 3.13, "refractive_index_at_589_nm": 1.79, "birefringence_at_long_wavelengths": 0.001, "birefringence_at_589_nm": 0.004, "abbe_number": 45, "onset_of_direct_absorption_at_1_per_μm_eV": 5.42, "onset_above_band_gap_eV": 0.92, "onset_of_direct_absorption_at_10_per_μm_eV": 5.48, "direct_absorption_at_589_nm_per_μm": 0, "efficiency_of_an_ideal_solar_cell_0.5_μm_thick_by_direct_absorption_percent": 0.0}, "ground_state": {"method": "r²SCAN+U+rVV10", "program": "dft", "energy_above_hull_meV_per_atom": 40, "magnetic_order": "ferromagnetic", "kind_of_order_is_decided_in_this_method": false}, "notes_on_the_results": {"notes": ["Every transition is moved up by 1.08 eV, which makes the least direct gap 5.02 eV, as in HSE06. The band gap in HSE06 is 4.50 eV, and without a phonon or the flip of a spin nothing is absorbed between the two.", "The transition across r²SCAN+U+rVV10's least direct gap, at a point near k = (0, 0.16, 0.37), is weak: its Kane energy 2|p|²/m is 0.02 eV, as a mean over polarisations (0.04 across c and 0.00 along c). The first transition at that point whose mean Kane energy is 1 eV or more lies 0.72 eV higher.", "Direct absorption that is under 1 per μm, but can still matter in a thick piece, begins at the least direct gap of 5.02 eV.", "The polarisations' onsets lie close together: their spread, from where one reaches 1 per μm to where all do, is 0.04 eV.", "Up to 12 eV, the mean ε₂, smoothed by 0.1 eV, has peaks of 1.7 at 5.8 eV, 1.4 at 7.2 eV and 5.0 at 10.9 eV.", "The remaining notes are on the crystal's structure and ground state.", "The magnetic order is undecided, since the lowest states are too close to rank with confidence."]}, "run_times": {"this_property": ["HSE06 single point with band energies (8 atoms, 72 k-points, bands at 4 k-points, spin-polarised): 29 s on 16 vCPUs (Intel Xeon).", "r²SCAN+U+rVV10 single point with independent-particle optics (8 atoms, 576 k-points, 57 bands, k·p interpolation between the k-points, spin-polarised): 69 s on 4 vCPUs (Intel Xeon).", "r²SCAN+U+rVV10 single point with independent-particle optics (8 atoms, 576 k-points, 1 k-point for the optics, 19 empty bands, spin-polarised): 72 s on 4 vCPUs (Intel Xeon).", "Together these used 17 vCPU-minutes."]}}